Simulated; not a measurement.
{"material": "ZrO2 with Ti on 9.38% of the cation sites, stress-free", "wanted": "its permittivity, stiffness and piezoelectric constants", "series": ["Fluorite oxides with 3 Ti on cation sites, in a cell of 32 formula units, stress-free: the host changes", "ZrO2 with 3 X on cation sites, in a cell of 32 formula units, stress-free: the element X changes", "ZrO2 with n Ti on cation sites, in a cell of 32 formula units, stress-free: the number n changes"], "method": "Plane-wave PAW DFT in our DFT code, at 0 K, in a neutral periodic cell of 32 formula units, Zr29Ti3O64, with a smooth cutoff centred at 570 eV (510 in HSE06). Structures were searched with the learned potential PET-MAD, and relaxed on the forces of r²SCAN+rVV10. The cations are in one fixed quasi-random arrangement. The search for the tetragonal phase leans against forms in which Hf and Zr lose their eighth bond, so such a form can lie lower. The cell's edges are relaxed and its angles held, but for the monoclinic one. Values in r²SCAN, PBEsol, LDA and HSE06 are each relaxed again in that functional, on its own lattice. Gaps are between the last filled and the first empty level on four k-points that include Γ, after a search for lower electronic states. Optical permittivities and Born charges are by perturbation theory, on k-points that our DFT code refines. The ions' harmonic response, the stiffness and the Berry phases are by finite differences on the k-point (¼, ¼, ¼), and in HSE06 on those four points.", "definitions": "Permittivities are relative and at fixed strain, stiffnesses are at fixed field, and piezoelectric constants are the proper ones. All are those of one domain, with no part from moving walls, hopping defects or a change of phase. Axes 1, 2 and 3 are x, y and z, which lie along or near each cell's a, b and c. In the polar phase a is the long axis, and c points along the polarisation as counted from the fluorite structure. The tetragonal phase has a cell like the fluorite's, and its fourfold axis is that of its largest shift, which is usually a. d33f is along c, with the plane across it clamped. A mean is a third of the trace. The effective polar frequency is that at which one vibration with all the Born charges' strength would give the ions' part of the permittivity. The shifts are means along axis 3, for a field or a strain along it, and linearity is tested only there. Coordinations are Hoppe's effective ones.", "known_errors": ["Mean errors of r²SCAN+rVV10 against measurements at room temperature, with marks that were set beforehand: monoclinic and polar fluorites' static permittivity, 17% on 4 values (mark 25%); bulk yttria-stabilised zirconia's static permittivity, 21% on 4 values (mark 20%) and 44% on 1 change with doping, which misses; doped tetragonal and cubic films' static permittivity, 41% on 6 values (mark 25%), which misses; yttria-stabilised zirconia's optical permittivity, 9% on 1 value (mark 10%).", "For HfO2 and its alloys alone, the sizes were off by these amounts: static permittivity −31 to +145% (8 values).", "For ZrO2 and its alloys alone, the sizes were off by these amounts: static permittivity −11 to +27% (6 values); optical permittivity +9% (1 value).", "Laboratories differ by up to about half on these permittivities. Stiffnesses, piezoelectric constants, strained films and uncompensated vacancies weren't checked against measurements.", "Against denser k-meshes, in one or two doped cells, the semilocal permittivities, stiffnesses and e33 moved by 0.2% at most, and the shears' e by under 2%, but the one k-point splits tetragonal HfO2's two equal principal values by up to 6%.", "In 16 polar cells VASP, along our DFT code's patterns of shifts, differed on average by 2.9% in the ions' part of ε33, 3.7% in e33 and 0.6% in C33.", "In 3 doped hafnias, the standard deviation between two or three quasi-random arrangements was 0 to 2% in the monoclinic phase's mean static permittivity, 1 to 5% in the polar one's, 18 to 39% in the tetragonal one's and 7 to 43% in e33.", "In 5 doped zirconias, the standard deviation between two or three quasi-random arrangements was 0 to 1% in the monoclinic phase's mean static permittivity, 1 to 10% in the polar one's, 2 to 7% in the tetragonal one's and 3 to 32% in e33."], "doubts": ["Some of these results are doubtful; see the notes after them."], "phases": {"polar orthorhombic (Pca2₁)": {"mean_static_permittivity": {"r²SCAN+rVV10": 29.2, "r²SCAN": 29.4, "PBEsol": 31.1, "LDA": 28.3, "HSE06": 28.2}, "static_permittivity_11_22_33": {"r²SCAN+rVV10": [22.7, 31.1, 33.7], "r²SCAN": [22.9, 31.9, 33.5], "PBEsol": [24.4, 33.8, 35.1], "LDA": [23.5, 30.5, 30.8], "HSE06": [22.0, 30.7, 32.0]}, "mean_optical_permittivity": {"r²SCAN+rVV10": 5.19, "r²SCAN": 5.15, "PBEsol": 5.68, "LDA": 5.7, "HSE06": 4.76}, "e33_C_per_m2": {"r²SCAN+rVV10": -2.58, "r²SCAN": -1.96, "PBEsol": -2.61, "LDA": -2.51, "HSE06": -1.72}, "e31_C_per_m2": {"r²SCAN+rVV10": -3.59, "r²SCAN": -3.18, "PBEsol": -3.68, "LDA": -2.7, "HSE06": -3.02}, "e32_C_per_m2": {"r²SCAN+rVV10": -2.92, "r²SCAN": -2.42, "PBEsol": -2.97, "LDA": -2.5, "HSE06": -2.12}, "e15_C_per_m2": {"r²SCAN+rVV10": -0.52, "r²SCAN": -0.54, "PBEsol": -0.54, "LDA": -0.46, "HSE06": -0.57}, "e24_C_per_m2": {"r²SCAN+rVV10": 0.63, "r²SCAN": 0.74, "PBEsol": 0.63, "LDA": 0.77, "HSE06": 0.7}, "d33_pm_per_V": {"r²SCAN+rVV10": -4.5, "r²SCAN": -2.5, "PBEsol": -4.8, "LDA": -4.8, "HSE06": -1.9}, "d31_pm_per_V": {"r²SCAN+rVV10": -11.8, "r²SCAN": -10.7, "PBEsol": -12.8, "LDA": -6.1, "HSE06": -10.3}, "d32_pm_per_V": {"r²SCAN+rVV10": -4.1, "r²SCAN": -3.0, "PBEsol": -4.4, "LDA": -3.3, "HSE06": -2.2}, "d15_pm_per_V": {"r²SCAN+rVV10": -7.8, "r²SCAN": -9.1, "PBEsol": -8.4, "LDA": -6.0, "HSE06": -9.9}, "d24_pm_per_V": {"r²SCAN+rVV10": 7.1, "r²SCAN": 9.4, "PBEsol": 7.1, "LDA": 9.0, "HSE06": 8.6}, "d33f_pm_per_V": {"r²SCAN+rVV10": -7.63, "r²SCAN": -5.47, "PBEsol": -8.13, "LDA": -7.35, "HSE06": -4.51}, "C11_C22_C33_GPa": {"r²SCAN+rVV10": [271, 360, 354], "r²SCAN": [267, 370, 369], "PBEsol": [259, 343, 338], "LDA": [333, 375, 355], "HSE06": [266, 388, 386]}, "C23_C13_C12_GPa": {"r²SCAN+rVV10": [104, 59, 91], "r²SCAN": [117, 70, 98], "PBEsol": [99, 57, 87], "LDA": [114, 88, 128], "HSE06": [126, 71, 102]}, "C44_C55_C66_GPa": {"r²SCAN+rVV10": [79, 70, 113], "r²SCAN": [78, 61, 104], "PBEsol": [73, 66, 109], "LDA": [81, 82, 124], "HSE06": [82, 58, 103]}, "Hill_bulk_and_shear_moduli_GPa": {"r²SCAN+rVV10": [162, 98], "r²SCAN": [171, 93], "PBEsol": [155, 93], "LDA": [190, 104], "HSE06": [177, 94]}, "gap_eV": {"r²SCAN+rVV10": 3.45, "r²SCAN": 3.5, "PBEsol": 3.04, "LDA": 3.01, "HSE06": 4.87}, "lattice_constants_A": {"r²SCAN+rVV10": [5.275, 5.03, 5.065], "r²SCAN": [5.302, 5.042, 5.081], "PBEsol": [5.257, 5.02, 5.052], "LDA": [5.198, 4.983, 5.008], "HSE06": [5.291, 5.026, 5.068]}, "what_explains_them_in_r²SCAN+rVV10": {"volume_per_cation_site_A3": 33.6, "density_g_per_cm3": 5.889, "by_element": {"Ti": {"coordination": 5.5, "bond_A": 1.981, "bader_charge_e": 2.35, "mean_born_charge_e": 5.35, "shift_against_O_pm_per_MV_per_cm": 1.56, "shift_against_O_pm_per_percent_of_strain": -2.56}, "Zr": {"coordination": 6.6, "bond_A": 2.14, "bader_charge_e": 2.69, "mean_born_charge_e": 5.41, "shift_against_O_pm_per_MV_per_cm": 1.12, "shift_against_O_pm_per_percent_of_strain": -1.57}, "O": {"coordination": 3.3, "bond_A": 2.121, "bader_charge_e": -1.33, "mean_born_charge_e": -2.7}}, "largest_shear_stress_that_the_held_shape_leaves_GPa": 0.9, "anions'_mean_polar_shift_A": 0.26, "effective_polar_frequency_per_cm": 287, "ions'_part_of_the_permittivity_33": {"linear": 28.5, "between fields of ±1 MV/cm": 28.6}, "with_the_ions_clamped": {"e33_C_per_m2": 0.66, "C33_GPa": 430}, "ions'_part_of_e33_C_per_m2": {"linear": -3.23, "between strains of ±0.5%": -3.24}}}, "tetragonal (P4₂/nmc)": {"mean_static_permittivity": {"r²SCAN+rVV10": 50.0, "r²SCAN": 52.4, "PBEsol": 55.5, "LDA": 41.4, "HSE06": 51.3}, "static_permittivity's_principal_values": {"r²SCAN+rVV10": [18.8, 63.1, 68.2], "r²SCAN": [18.6, 67.5, 71.0], "PBEsol": [20.4, 71.5, 74.5], "LDA": [22.8, 44.8, 56.7], "HSE06": [18.8, 64.7, 70.5]}, "mean_optical_permittivity": {"r²SCAN+rVV10": 5.18, "r²SCAN": 5.15, "PBEsol": 5.67, "LDA": 5.71, "HSE06": 4.78}, "gap_eV": {"r²SCAN+rVV10": 3.83, "r²SCAN": 3.85, "PBEsol": 3.41, "LDA": 3.33, "HSE06": 5.23}, "lattice_constants_A": {"r²SCAN+rVV10": [5.218, 5.06, 5.07], "r²SCAN": [5.246, 5.071, 5.081], "PBEsol": [5.196, 5.05, 5.059], "LDA": [5.096, 5.009, 5.028], "HSE06": [5.229, 5.054, 5.066]}, "share_of_Hf_and_Zr_with_eight_bonds_of_those_that_vacancies_allow": {"r²SCAN+rVV10": 0.93, "r²SCAN": 0.9, "PBEsol": 0.93, "LDA": 1.0, "HSE06": 0.83}, "no_value": {"r²SCAN+rVV10": "It's unstable against some strain, so nothing that rests on its stiffness is given."}, "what_explains_them_in_r²SCAN+rVV10": {"volume_per_cation_site_A3": 33.47, "density_g_per_cm3": 5.912, "by_element": {"Ti": {"coordination": 4.3, "bond_A": 1.886, "bader_charge_e": 2.33, "mean_born_charge_e": 5.13, "shift_against_O_pm_per_MV_per_cm": 2.61}, "Zr": {"coordination": 6.5, "bond_A": 2.145, "bader_charge_e": 2.7, "mean_born_charge_e": 5.47, "shift_against_O_pm_per_MV_per_cm": 2.5}, "O": {"coordination": 3.1, "bond_A": 2.114, "bader_charge_e": -1.33, "mean_born_charge_e": -2.72}}, "largest_shear_stress_that_the_held_shape_leaves_GPa": 1.2, "anions'_mean_tetragonal_shift_along_a_b_c_A": [0.3, 0.03, 0.06], "effective_polar_frequency_per_cm": 210, "ions'_part_of_the_permittivity_33": {"linear": 61.9, "between fields of ±1 MV/cm": 61.1}}}, "monoclinic (P2₁/c)": {"mean_static_permittivity": {"r²SCAN+rVV10": 21.4, "r²SCAN": 21.8, "PBEsol": 22.1, "LDA": 21.0, "HSE06": 21.2}, "static_permittivity's_principal_values": {"r²SCAN+rVV10": [16.8, 22.7, 24.8], "r²SCAN": [17.1, 22.7, 25.5], "PBEsol": [17.6, 23.0, 25.7], "LDA": [16.7, 22.1, 24.2], "HSE06": [16.8, 21.8, 25.0]}, "mean_optical_permittivity": {"r²SCAN+rVV10": 5.05, "r²SCAN": 5.0, "PBEsol": 5.48, "LDA": 5.49, "HSE06": 4.62}, "Hill_bulk_and_shear_moduli_GPa": {"r²SCAN+rVV10": [162, 88]}, "gap_eV": {"r²SCAN+rVV10": 3.4, "r²SCAN": 3.4, "PBEsol": 3.0, "LDA": 3.0, "HSE06": 4.76}, "lattice_constants_A": {"r²SCAN+rVV10": [5.283, 5.101, 5.198], "r²SCAN": [5.325, 5.126, 5.19], "PBEsol": [5.283, 5.099, 5.181], "LDA": [5.223, 5.055, 5.152], "HSE06": [5.317, 5.121, 5.164]}, "what_explains_them_in_r²SCAN+rVV10": {"angles_deg": [90.0, 90.0, 99.2], "volume_per_cation_site_A3": 34.57, "density_g_per_cm3": 5.724, "by_element": {"Ti": {"coordination": 5.7, "bond_A": 2.005, "bader_charge_e": 2.35, "mean_born_charge_e": 5.16, "shift_against_O_pm_per_MV_per_cm": 0.9}, "Zr": {"coordination": 6.7, "bond_A": 2.138, "bader_charge_e": 2.68, "mean_born_charge_e": 5.33, "shift_against_O_pm_per_MV_per_cm": 0.58}, "O": {"coordination": 3.4, "bond_A": 2.126, "bader_charge_e": -1.33, "mean_born_charge_e": -2.66}}, "largest_shear_stress_that_the_held_shape_leaves_GPa": 0.2, "effective_polar_frequency_per_cm": 341, "ions'_part_of_the_permittivity_33": {"linear": 17.5, "between fields of ±1 MV/cm": 17.5}}}}, "changes": {"from": "ZrO2, stress-free", "the polar phase's mean static permittivity": {"r²SCAN+rVV10": 4.2, "r²SCAN": 3.6, "PBEsol": 4.7, "LDA": 3.8, "HSE06": 3.4, "methods_agree_on_the_sign": "yes"}, "the polar phase's e33, in C/m²": {"r²SCAN+rVV10": -0.92, "r²SCAN": -0.48, "PBEsol": -1.05, "LDA": -0.73, "HSE06": -0.31, "methods_agree_on_the_sign": "yes"}, "the polar phase's d33 with its plane clamped, in pm/V": {"r²SCAN+rVV10": -3.2, "r²SCAN": -1.57, "PBEsol": -3.84, "LDA": -2.59, "HSE06": -0.95, "methods_agree_on_the_sign": "yes"}, "the tetragonal phase's mean static permittivity": {"r²SCAN+rVV10": 1.3, "r²SCAN": -4.4, "PBEsol": 4.0, "LDA": 1.2, "HSE06": -1.0, "methods_agree_on_the_sign": "no"}, "the monoclinic phase's mean static permittivity": {"r²SCAN+rVV10": 1.6, "r²SCAN": 1.7, "PBEsol": 1.5, "LDA": 1.5, "HSE06": 2.0, "methods_agree_on_the_sign": "yes"}}, "r²SCAN+rVV10_structure_of_the_polar_phase": {"cell_A": [[10.55, 0.0, 0.0], [0.0, 10.061, 0.0], [0.0, 0.0, 10.13]], "fractional_positions": {"Ti": "0.9773 0.9977 0.9973; 0.7753 0.4967 0.7435; 0.4734 0.5023 0.4912", "Zr": "0.9843 0.9906 0.5015; 0.0151 0.7612 0.7551; 0.0155 0.7604 0.2473; 0.9818 0.4893 0.9967; 0.9898 0.4928 0.5000; 0.0139 0.2553 0.7489; 0.0132 0.2554 0.2500; 0.7636 0.9883 0.7515; 0.7651 0.9953 0.2472; 0.7375 0.7541 0.9990; 0.7367 0.7542 0.4974; 0.7659 0.4911 0.2545; 0.7313 0.2596 0.0013; 0.7378 0.2630 0.5090; 0.4890 0.9920 0.9984; 0.4865 0.9913 0.5015; 0.5138 0.7501 0.7476; 0.5164 0.7581 0.2494; 0.4829 0.4885 0.0040; 0.5170 0.2613 0.7505; 0.5164 0.2617 0.2599; 0.2659 0.9905 0.7541; 0.2665 0.9900 0.2493; 0.2342 0.7590 0.0020; 0.2335 0.7597 0.5008; 0.2661 0.4922 0.7476; 0.2611 0.4890 0.2486; 0.2346 0.2535 0.9974; 0.2385 0.2561 0.4985", "O": "0.8629 0.8545 0.8732; 0.8855 0.8538 0.6231; 0.8632 0.8563 0.3717; 0.8925 0.8627 0.1179; 0.9317 0.5901 0.8194; 0.8167 0.5877 0.5769; 0.9319 0.5932 0.3256; 0.8184 0.5906 0.0764; 0.8551 0.3618 0.8682; 0.8949 0.3599 0.6231; 0.8653 0.3555 0.3748; 0.8840 0.3524 0.1221; 0.9334 0.0883 0.8309; 0.8213 0.0939 0.5805; 0.9320 0.0902 0.3235; 0.8205 0.0883 0.0673; 0.6136 0.8810 0.8722; 0.6362 0.8843 0.6227; 0.6149 0.8943 0.3730; 0.6400 0.8888 0.1228; 0.6863 0.6403 0.8143; 0.5629 0.6439 0.5623; 0.6838 0.6599 0.3187; 0.5679 0.6565 0.0701; 0.6044 0.3810 0.8894; 0.6572 0.3868 0.6500; 0.6094 0.3995 0.3945; 0.6335 0.3934 0.1358; 0.6793 0.1490 0.8303; 0.5721 0.1568 0.5751; 0.6846 0.1626 0.3259; 0.5703 0.1536 0.0829; 0.3644 0.8536 0.8744; 0.3862 0.8535 0.6247; 0.3659 0.8549 0.3744; 0.3900 0.8573 0.1240; 0.4320 0.5887 0.8241; 0.3190 0.5905 0.5668; 0.4330 0.5882 0.3252; 0.3158 0.5904 0.0750; 0.3591 0.3548 0.8717; 0.3990 0.3669 0.6182; 0.3630 0.3596 0.3745; 0.3841 0.3517 0.1254; 0.4337 0.0905 0.8230; 0.3201 0.0916 0.5751; 0.4317 0.0933 0.3268; 0.3176 0.0876 0.0687; 0.1087 0.8981 0.8841; 0.1349 0.8942 0.6289; 0.1151 0.8932 0.3773; 0.1404 0.8866 0.1300; 0.1830 0.6603 0.8210; 0.0691 0.6586 0.5753; 0.1817 0.6567 0.3235; 0.0670 0.6535 0.0717; 0.1107 0.3912 0.8720; 0.1423 0.3902 0.6225; 0.1136 0.3912 0.3726; 0.1330 0.3847 0.1220; 0.1833 0.1591 0.8176; 0.0689 0.1575 0.5698; 0.1828 0.1585 0.3182; 0.0635 0.1418 0.0666"}}, "notes_on_the_results": {"doubts": ["In r²SCAN+rVV10 the tetragonal cell would deform if it were wholly free, so its permittivity is only that of a held cell. The other methods weren't tested for that."]}, "run_times": ["one phase's search with PET-MAD, and its r²SCAN+rVV10 relaxations in our DFT code, 3 runs (96 atoms): 206 to 252 s each on 4 vCPUs (AMD EPYC).", "one phase's search with PET-MAD, and its r²SCAN+rVV10 relaxations in our DFT code, 3 runs (96 atoms): 164 to 233 s each on 8 vCPUs (AMD EPYC).", "r²SCAN+rVV10 relaxations and responses to fields and strains, for 3 phases, in our DFT code (96 atoms): 3,453 s on 8 vCPUs (AMD EPYC).", "the phases relaxed again in r²SCAN, in our DFT code, with steps from PET-MAD (96 atoms): 195 s on 4 vCPUs (AMD EPYC).", "r²SCAN relaxations and responses to fields and strains, for 3 phases, in our DFT code (96 atoms): 1,886 s on 8 vCPUs (AMD EPYC).", "the phases relaxed again in PBEsol, in our DFT code, with steps from PET-MAD (96 atoms): 145 s on 4 vCPUs (AMD EPYC).", "PBEsol relaxations and responses to fields and strains, for 3 phases, in our DFT code (96 atoms): 1,712 s on 8 vCPUs (AMD EPYC).", "the phases relaxed again in LDA, in our DFT code, with steps from PET-MAD (96 atoms): 283 s on 4 vCPUs (AMD EPYC).", "LDA relaxations and responses to fields and strains, for 3 phases, in our DFT code (96 atoms): 1,173 s on 8 vCPUs (AMD EPYC).", "HSE06 relaxations and responses to fields and strains, for 3 phases, in our DFT code (96 atoms): 324 s on one H200."]}